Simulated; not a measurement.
{"formula": "FrNiBr3", "space_group": "P6_3/mmc", "property": "electric field gradients and quadrupole couplings", "method": {"name": "r²SCAN+U+rVV10 (U = 2.4 eV on Ni)", "program": "our DFT code", "known_error": "In our tests on 74 crystals, none a known magnet or with a U, 83 quadrupole couplings lay typically 10% from the measured ones, but small ones can be far off, and in four salts with nearly degenerate d orbitals Fe's Mössbauer splittings were mostly 1.6 to 3 times too large."}, "notes": ["The gradients are for atoms at rest. Vzz is the tensor's principal value of largest size. A coupling is the size of eQVzz/h, for the isotope's tabulated quadrupole moment Q (Stone, IAEA, INDC(NDS)-0833, 2021).", "The gradient at Ni is less sure than the known error says. In our repeats of gradients over 0.3 × 10²¹ V/m² that passed our other checks, our DFT code's and VASP's sizes differed by over a quarter at 17 of 48 sites of Ni and 12 of 44 of Ir, against 4% of all others.", "We haven't compared a gradient at Fr with measurement, so the known error doesn't cover it.", "The gradients are those of the magnetic state, whose order, uneven filling of the orbitals or slight distortion can give a site a gradient or an asymmetry that the structure's symmetry forbids. Where it makes a site's atoms differ, the largest is given. An NQR line leaves out the hyperfine field of that order, which would split it.", "The values leave out spin–orbit coupling.", "The remaining notes are on the crystal's structure and ground state.", "Nearly all the compounds of Fr from which the hull is built are copies of like elements' compounds, so a missing competing phase is likelier than usual.", "In our tests on five chlorides and bromides, the gap in r²SCAN with a U was up to 1.5 eV too narrow.", "With spin–orbit coupling a gap in r²SCAN+U+rVV10 is usually too narrow, so it needn't be nearer the real one than the gap without.", "r²SCAN+U+rVV10 can choose the wrong magnetic order, or give one to a crystal that really has none."], "values": {"sites": {"Fr": {"Vzz_1e21_V_per_m2": 9.32, "asymmetry": 0.0}, "Ni": {"Vzz_1e21_V_per_m2": 0.25, "asymmetry": 0.02, "isotope": "61Ni", "quadrupole_coupling_size_MHz": 0.97, "highest_NQR_line_MHz": 0.485}, "Br": {"Vzz_1e21_V_per_m2": -18.2, "asymmetry": 0.51, "Vzz_axis": "at right angles to c", "isotope": "79Br", "quadrupole_coupling_size_MHz": 136, "highest_NQR_line_MHz": 70.7}}}, "structure": {"cell": {"a": 7.554, "c": 6.245}, "sites": [["Fr", "2c", "1/3", "2/3", 0.25], ["Ni", "2a", 0, 0, 0], ["Br", "6h", 0.8442, 0.6884, 0.25]], "relaxed_in": "r²SCAN+U+rVV10 (U = 2.4 eV on Ni)", "starting_structure": "a guess, made by putting other elements into another crystal's structure, with its cell estimated from like compounds, by learned potentials and a fit to DFT's volumes"}, "ground_state": {"method": "r²SCAN+U+rVV10", "program": "our DFT code", "energy_above_hull_meV_per_atom": 0, "magnetic_order": "antiferromagnetic"}, "notes_on_the_results": {"notes": ["By Löwdin's projections, Br's p orbital along the axis of Vzz holds 1.96 electrons, and the two across it 1.82 each on average. These counts move charge from anions to cations, so they compare only between sites with like neighbours, and to about 0.03 electron. In our tests an imbalance of under 0.2 electron followed the gradient poorly."]}, "run_times": {"this_property": ["Our DFT code, r²SCAN+U+rVV10 single point with electric field gradients (20 atoms, 108 k-points, spin-polarised): 70 s on 16 vCPUs (Intel Xeon).", "Our DFT code, r²SCAN+U+rVV10 single point (20 atoms, 108 k-points, spin-polarised): 65 s on 16 vCPUs (Intel Xeon).", "Together these used 36 vCPU-minutes."]}}